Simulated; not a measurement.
{"formula": "Sr2Cu2In", "space_group": "C2/c", "property": "orbital make-up of the electronic states", "method": {"name": "r²SCAN, with Löwdin's projections of the states", "program": "our DFT code", "known_error": "In our tests on 61 crystals, our DFT code and VASP agreed within 0.05 eV on a centre and 1 point on a share nine times in ten, but another choice of orbitals often changes a share by 10 to 60% of itself, and typically moves a centre by 0.1 eV, or by 0.3 for an early metal's d and 0.7 for a metal's p."}, "notes": ["Our DFT code projects the states on free atoms' orbitals, made orthogonal by Löwdin's method, and our own script averages over energy, so counts and shares are approximate.", "A shell's centre is the mean energy of the middle 80% of its filled states, over all its element's atoms, and its marks are the means around their 10% and 90% points. Its count includes its share of the bonds, so a formally empty shell has one too.", "Energies are from the Fermi level, and states are counted down to −12 eV, or −17 for In 5s and In 5p. A shell may have gaps between its marks, so its centre is a mean and needn't be a level. Weight in a distant band can pull a mark far out, and the centre too.", "Densities of states are of both spins, and are converged to about 5%, except beside narrow peaks and in dips. Those at the Fermi level are averaged over about 0.1 eV, so beside a steep edge they take in its tail.", "The rest of the states lies in shells that aren't named, such as most elements' outer s, or in no orbital, as between the atoms. Most metals' empty p shells aren't projected on, so their neighbours' counts and shares take in part of that weight.", "The empty d shell of Sr is projected on for the shares, and not for the counts.", "The d shell of Sr is wide enough to take in part of the neighbours' states, so its weight at the Fermi level can be too high.", "These states are calculated without spin–orbit coupling, which would split In 5p."], "values": {"filled_shells": {"Cu 3d": {"electrons_per_atom": 9.8, "centre_eV": -2.85, "lower_mark_eV": -3.2, "upper_mark_eV": -2.4}, "In 5s": {"electrons_per_atom": 1.6, "centre_eV": -5.38, "lower_mark_eV": -6.7, "upper_mark_eV": -1.8}, "In 5p": {"electrons_per_atom": 3.2, "centre_eV": -1.64, "lower_mark_eV": -3.9, "upper_mark_eV": -0.2}}, "states_at_the_fermi_level_per_eV_per_atom": 0.67, "mean_states_per_eV_per_atom_in_ranges_from_the_fermi_level": {"−1.5 to 0 eV": 0.5, "−0.3 to 0 eV": 0.6, "0 to 0.3 eV": 0.55, "0 to 1.5 eV": 0.55}, "shares_at_the_fermi_level_percent": {"Sr 4d": 38, "In 5p": 38, "Cu 3d": 7, "In 5s": 1, "the rest": 17}, "states_at_the_fermi_level_per_eV_per_atom_of_its_element": {"Sr 4d": 0.63, "Cu 3d": 0.11, "In 5s": 0.029, "In 5p": 1.26}}, "structure": {"cell": {"a": 10.382, "b": 6.008, "c": 8.396, "beta": 103.75}, "sites": [["Sr", "8f", 0.1477, 0.145, 0.1469], ["Cu", "8f", 0.1443, 0.3542, 0.4986], ["In", "4e", 0, 0.6318, 0.25]], "relaxed_in": "r²SCAN", "starting_structure": "a calculated one from the Alexandria database"}, "ground_state": {"method": "r²SCAN", "program": "our DFT code", "energy_above_hull_meV_per_atom": 54, "magnetic_order": "none"}, "notes_on_the_results": {"notes": ["Within 1.5 eV of the Fermi level the density of states, per eV and atom and averaged over about 0.1 eV, is highest (0.93) at the upper end of that range. Within 1.5 eV of the Fermi level it is lowest (0.35) at −0.75 eV."]}, "run_times": {"this_property": ["Our DFT code, r²SCAN single point with density of states, 2 runs (10 atoms, 245 k-points, 1,352-point k-mesh for the density of states): 63 to 71 s each on 16 vCPUs (Intel Xeon).", "Of these, the runs added for the analysis of the shells (methods run: r²SCAN) used 19 vCPU-minutes.", "Of these, the runs added for the analysis of the Fermi level (methods run: r²SCAN) used 17 vCPU-minutes.", "A calculation may also rest on runs that weren't added for it."]}}